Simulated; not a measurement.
{"formula": "CaPd3F9", "space_group": "Cc", "property": "relaxed structure and formation energy", "method": {"name": "r²SCAN", "program": "dft", "known_error": "On oxides and halides in our tests, it missed measured formation enthalpies by 0.07 eV per atom and volumes by 1% on average. Its competing phases and elements may have used any of our builds. Put on one zero, their energies agreed within 0.13 meV per atom in nine of ten, but about one magnetic run in fifty ended in another state."}, "notes": ["DFT took every step of the relaxation. No distortion of lower symmetry was looked for, except any that an order of spins or orbitals brings, so the crystal may be unstable against one.", "The hull is built from a list of measured and predicted phases of these elements, in the same method. Most of those were relaxed by a learned potential and then loosely by DFT, which in a few left the potential's cell as it was.", "In our tests the cohesive energies of 22 transition metals missed by 0.4 eV per atom on average, and a compound carries its elements' errors in proportion.", "A label such as Pd1 counts that element's sites, in the structure's order.", "The formation energy is relative to fcc Ca, fcc Pd (ferromagnetic in r²SCAN, unlike the real metal; the moments lower that metal by about 10 meV per Pd atom) and F₂ molecules.", "Our list of phases has no other structure of this formula, so none was compared.", "r²SCAN can choose the wrong magnetic order, or give one to a crystal that really has none."], "caution": "Some of these results are doubtful; see the notes after them.", "values": {"formation_energy_eV_per_atom": -1.99, "energy_above_hull_meV_per_atom": 98, "cohesive_energy_eV_per_atom": 3.7, "band_gap_eV": 0.85, "gap_is_direct": false, "least_direct_gap_eV": 0.9, "density_g_per_cm3": 4.73, "volume_Å3_per_atom": 14.31, "magnetic_order": "antiferromagnetic", "kind_of_order_is_decided_in_this_method": true, "net_moment_μB_per_formula_unit": 0.0, "dimensions_of_bonding": 3, "is_polar": true, "nearest_neighbours_Å": {"Pd–F": 1.95, "Ca–F": 2.17}, "neighbours": {"Ca": "7 F at 2.17 to 2.65 Å [1 more F at 3.05 Å]", "Pd1": "6 F at 2.06 to 2.21 Å [PdF₆ octahedron, angles 75 to 103°]", "Pd2": "4 F at 1.95 to 2.00 Å [PdF₄ square]", "Pd3": "6 F at 1.95 to 2.24 Å [PdF₆ octahedron, uneven bonds, angles 77 to 106°]", "F1": "2 Pd at 1.98 and 2.15 Å (135° apart)", "F2 and F8": "1 Pd at 1.95 to 2.06 Å and 1 Ca at 2.17 to 2.20 Å", "F3, F4, F7 and F9": "2 Pd at 1.96 to 2.19 Å and 1 Ca at 2.33 to 2.41 Å", "F5": "2 Pd at 1.98 and 2.21 Å (175° apart)", "F6": "2 Pd at 1.95 and 2.24 Å (121° apart) and 1 Ca at 2.65 Å"}, "shortest_distances_of_other_pairs_Å": {"Ca–Pd": 3.28, "Pd–Pd": 3.6}, "lowest_mixture_of_other_formulas": [{"formula": "PdF2", "space_group": "Pa-3", "share_of_atoms": 0.462, "formation_energy_eV_per_atom": -1.412, "structure_is_from": "the Materials Project"}, {"formula": "PdF3", "space_group": "R-3", "share_of_atoms": 0.308, "formation_energy_eV_per_atom": -1.483, "structure_is_from": "our own calculations"}, {"formula": "CaF2", "space_group": "Fm-3m", "share_of_atoms": 0.231, "formation_energy_eV_per_atom": -4.245, "structure_is_from": "the Materials Project"}], "energy_above_that_mixture_meV_per_atom": 98}, "structure": {"cell": {"a": 16.417, "b": 4.981, "c": 11.683, "beta": 128.84}, "sites": [["Ca", "4a", 0, 0.1899, 0], ["Pd", "4a", 0.1072, 0.2924, 0.4019], ["Pd", "4a", 0.2497, 0.0762, 0.2641], ["Pd", "4a", 0.3819, 0.2529, 0.1188], ["F", "4a", 0.018, 0.4317, 0.7207], ["F", "4a", 0.08, 0.4317, 0.5409], ["F", "4a", 0.1229, 0.094, 0.2497], ["F", "4a", 0.158, 0.05, 0.0494], ["F", "4a", 0.2498, 0.4564, 0.0197], ["F", "4a", 0.3409, 0.1093, 0.4777], ["F", "4a", 0.3758, 0.0866, 0.2737], ["F", "4a", 0.3915, 0.3848, 0.9704], ["F", "4a", 0.4708, 0.4536, 0.7975]], "relaxed_in": "r²SCAN", "before_relaxation": {"source": "a calculated one from the Alexandria database", "space_group": "Cc", "cell": {"a": 17.074, "b": 5.087, "c": 11.595, "beta": 128.34}, "sites": [["Ca", "4a", 0, 0.1845, 0], ["Pd", "4a", 0.1015, 0.289, 0.4058], ["Pd", "4a", 0.2414, 0.0611, 0.2739], ["Pd", "4a", 0.3738, 0.2741, 0.1281], ["F", "4a", 0.0154, 0.4307, 0.7452], ["F", "4a", 0.0743, 0.4293, 0.5416], ["F", "4a", 0.1151, 0.0997, 0.2564], ["F", "4a", 0.1536, 0.0475, 0.0528], ["F", "4a", 0.2375, 0.4891, 0.0189], ["F", "4a", 0.3225, 0.0558, 0.491], ["F", "4a", 0.3652, 0.0927, 0.2843], ["F", "4a", 0.3896, 0.4343, 0.9851], ["F", "4a", 0.4598, 0.4475, 0.7963]]}}, "notes_on_the_results": {"notes": ["The crystal's relaxation moved far from the starting structure.", "Through its 7 F, Ca shares edges with 4 Pd, and corners with 4 Pd. Through their 6 F, Pd1 and Pd3 each share an edge with 1 Ca, and corners with 2 Ca and 5 Pd (Pd–F–Pd 121 to 175°). Through its 4 F, Pd2 shares edges with 2 Ca, and corners with 4 Pd (Pd–F–Pd 121 to 132°).", "The PdF₂ in the mixture lies 2 meV per atom below its usual form, which is in space group P4_2/mnm (COD 2310524).", "The band gap is indirect, from the zone-boundary point k = (0.5, 0.5, −0.5) to the zone-boundary point k = (0, 0, 0.5). The least direct gap lies at a point near k = (0.07, 0.16, −0.4). Here k is in the reciprocal axes of the conventional cell.", "Without a U, the gap in r²SCAN of a compound with moments on an open d shell can be several times too narrow."]}, "run_times": {"relaxation_and_ground_state": ["The learned potential PET-MAD, first guess at the structure, which DFT may not use (26 atoms): 13 s on 4 vCPUs (Intel Xeon).", "r²SCAN single point (26 atoms, 24 k-points, spin-polarised): 2.0 min on 4 vCPUs (AMD EPYC).", "r²SCAN relaxation (26 atoms, 120 k-points, spin-polarised, 20 steps): 31 min on 16 vCPUs (AMD EPYC).", "r²SCAN single point, 34 runs (spin-polarised): from 13 s (26 atoms, 40 k-points, light settings) to 66 s (26 atoms, 120 k-points) on 16 vCPUs, summing to 18 min.", "r²SCAN single point, 3 runs (26 atoms): from 18 s (40 k-points, light settings) to 55 s (24 k-points, spin-polarised) on 4 vCPUs (Intel Xeon), summing to 91 s.", "r²SCAN relaxation, 5 runs (26 atoms, spin-polarised): from 32 s (60 k-points, 3 steps) to 87 s (60 k-points, 10 steps) on 16 vCPUs, summing to 5.7 min.", "r²SCAN single point with band energies, 2 runs (26 atoms, 120 k-points, spin-polarised): 2.1 min (bands at 97 k-points) and 3.0 min (bands at 248 k-points) on 16 vCPUs (AMD EPYC).", "Together these used 16 vCPU-hours."]}}